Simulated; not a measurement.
{"formula": "Ta2MoO6", "space_group": "P4_2/mnm", "property": "band gap", "method": {"name": "HSE06, without phonons or spin–orbit coupling", "program": "dft", "known_error": "In our one test on a magnet of a 4d or 5d metal HSE06's gap was about 2 eV wider than the measured one, and in 44 magnetic insulators of 3d metals it missed by 0.7 eV on average."}, "notes": ["HSE06's band edges were sought on its k-mesh, at points where the ground state's bands lie at or near their edges, and where its own levels pointed to a narrower gap. So a place that symmetry doesn't fix is usually taken from those bands, and is only rough.", "Spin–orbit coupling, which is left out, may change this gap.", "An atomic sphere holds only a third to three quarters of a 4d or 5d ion's spin.", "Coordinates of k are in the reciprocal axes of the conventional cell.", "The remaining notes are on the crystal's structure and ground state.", "The gap in r²SCAN+U may be too narrow, but a U on Mo or W can also open a gap in a crystal that is really a metal.", "r²SCAN+U can choose the wrong magnetic order, or give one to a crystal that really has none."], "caution": "Some of these results are doubtful; see the notes after them.", "values": {"band_gap_eV": 1.18, "gap_type": "indirect", "valence_top_at": "near k = (0.25, 0.25, 0.5)", "conduction_bottom_at": "near k = (0.2, 0.2, 0)", "least_direct_gap_eV": 1.25, "least_direct_gap_at": "near k = (0.22, 0.22, 0)", "band_gap_with_spin_orbit_eV": null, "sizes_of_the_largest_moments_within_atomic_spheres_μB": {"Mo": 1.26}}, "structure": {"cell": {"a": 4.923, "c": 8.869}, "sites": [["Ta", "4e", 0, 0, 0.3238], ["Mo", "2a", 0, 0, 0], ["O", "4f", 0.3149, 0.3149, 0], ["O", "8j", 0.2848, 0.2848, 0.3221]], "relaxed_in": "r²SCAN+U (U = 2.7 eV on Mo)", "starting_structure": "a guess, made by putting other elements into another crystal's structure, and relaxing or resizing it with learned potentials"}, "ground_state": {"method": "r²SCAN+U", "program": "dft", "energy_above_hull_meV_per_atom": 80, "band_gap_eV": 0.9, "band_gap_with_spin_orbit_eV": 0.89, "magnetic_order": "antiferromagnetic"}, "notes_on_the_results": {"notes": ["HSE06 can hold up moments and open a false gap in a compound of a 4d or 5d metal that is really a metal, as many ruthenates and molybdates are.", "HSE06 with spin–orbit coupling isn't set up here for magnets. The change that the coupling makes in r²SCAN+U would leave a gap of 1.18 eV, but what it does to this partly filled shell there needn't hold in HSE06.", "The remaining notes are on the crystal's structure and ground state.", "The lowest calculated mixture of competing phases rests on the fitted energy of Mo, with which that metal's compounds are usually off by 0.1 eV for each of its atoms, and seldom by over 0.3. Alloys and other metal-rich compounds of Mo are left out in r²SCAN+U, and one of them might lower the mixture."]}, "run_times": {"this_property": ["HSE06 single point with band energies (18 atoms, 75 k-points, bands at 7 k-points, spin-polarised): 56 s on 16 vCPUs (AMD EPYC).", "PBEsol+U single point (18 atoms, 18 k-points, spin-polarised): 8 s on 4 vCPUs (AMD EPYC).", "HSE06 single point (18 atoms, 75 k-points, spin-polarised): 47 s on 16 vCPUs (AMD EPYC).", "Together these used 28 vCPU-minutes."]}}